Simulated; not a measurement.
{"formula": "AlSiO3", "space_group": "P-31m", "property": "point defect", "of": {"defect": "S on O's site"}, "method": {"name": "r²SCAN supercell at one k-point, searched from several starting structures in PBEsol, corrected for its size, and set against HSE06's band edges", "program": "VASP 6.6.1, with our DFT code for the band edges and the permittivity, and pydefect 0.10.1 for the correction"}, "notes": ["Charges from +2 to −2 were calculated, in a supercell of 80 atoms whose images lie 9.9 Å apart. There, at one mean-value k-point, away from Γ, VASP relaxed 19 defect structures with PBEsol, and then, with r²SCAN, the best at each charge that the defect held. A relaxation stops, often at its first step in the second functional, once it is predicted to gain under 4 meV more in the first or 8 meV in the second, and that gain is counted. One that runs out of steps may have up to 50 meV left. The size correction (after Kumagai and Oba) uses a static permittivity of 6.7 to 6.8 by axis.", "An electron that might trap itself beside it wasn't sought. Only the nearest neighbours are listed, so longer bonds may be left out.", "The remaining notes are on the crystal's structure and ground state.", "The gap in r²SCAN is typically 20 to 30% too narrow, by our tests."], "caution": "Some of these results are doubtful; see the notes after them.", "structure": {"cell": {"a": 4.712, "c": 5.587}, "sites": [["Al", "2c", "1/3", "2/3", 0], ["Si", "2e", 0, 0, 0.292], ["O", "6k", 0.33, 0, 0.1871]], "relaxed_in": "r²SCAN", "starting_structure": "a calculated one from the Alexandria database"}, "values": {"stable_charges": null, "transition_levels": null, "formation_energy_with_fermi_level_at_valence_band_top_eV": null, "formation_energy_with_fermi_level_in_mid_gap_eV": null}, "ground_state": {"method": "r²SCAN", "program": "our DFT code", "energy_above_hull_meV_per_atom": 82, "magnetic_order": "none"}, "notes_on_the_results": {"notes": ["The band edges are HSE06's, by our DFT code, 6.8 eV apart. Aligned by the mean electrostatic potential, HSE06's valence-band top lies 0.67 eV below r²SCAN's, and its conduction-band bottom 0.25 eV above r²SCAN's, whose gap is 5.90 eV with the supercell's settings. Unless it is said below, a deep level stays put while those edges move, so its depth changes by that edge's shift.", "The defect's levels aren't settled, since the search for a trapped hole found only one that has at most a quarter of its orbital on any one atom, and whose depth this method can't give. Such a carrier can still be a small polaron that one atom shares with its neighbours. By r²SCAN or r²SCAN+rVV10, with the self-interaction taken out, most that we examined had over two thirds of their orbital on seven atoms.", "What follows is what came out all the same, and none of it is settled. As the Fermi level rises through the gap, the defect's charge goes from +2 to 0, then −1, then −2. (+2/0) isn't settled: at a charge of +1, its electron might trap itself in so polar a crystal, and no distortion that would trap it was calculated. Whatever that state's energy, the charges +2 and 0 cross 0.81 eV above the valence-band top and 6.01 eV below the conduction-band bottom. The charge of 0 may not be stable at all, since the state at a charge of +1 may lie lower. (0/−1) lies 6.07 eV above the valence-band top and 0.75 eV below the conduction-band bottom. (−1/−2) lies 6.27 eV above the valence-band top and 0.54 eV below the conduction-band bottom.", "At a charge of 0, it has 1 Si at 2.06 Å and 2 Al at 2.31 Å, where O had 1 Si at 1.66 Å and 2 Al at 1.89 Å, and lies 0.7 Å off the site. At a charge of −1, with one unpaired electron and 54% of the atoms' spin on two Si, it has 1 Si at 2.20 Å and 2 Al at 2.28 Å, where O had 1 Si at 1.66 Å and 2 Al at 1.89 Å, and lies 0.6 Å off the site. At a charge of +2, it has 2 Si at 1.97 to 2.22 Å, where O had 1 Si at 1.66 Å and 2 Al at 1.89 Å (of which 2 Al are now 3.13 Å away), and lies 1.3 Å off the site. At a charge of −2, it has 2 Al at 2.24 Å and 1 Si at 2.69 Å, where O had 1 Si at 1.66 Å and 2 Al at 1.89 Å (of which 1 Si is now 3.22 Å away), and lies 0.7 Å off the site, and one Si atom has moved 1.4 Å away from the defect's site.", "Formation energy, not settled: 1.35 eV with the Fermi level in mid-gap (−0.26 eV at the valence-band top and 0.06 eV at the conduction-band bottom), under the conditions of growth that favour the defect most, with chemical potentials, counted from the elements at 0 K, of −1.14 eV for S and −4.53 eV for O, in equilibrium with solid SiO₂ from the Materials Project and solid SiS₂ from the Materials Project. Where the energy is below zero, the defect would form until it had moved the Fermi level. These energies put the crystal 82 meV per atom above its competing phases of other formulas, so it is taken as level with them, which narrows the chemical potentials' range or fixes them.", "At a charge of −1 the defect can capture a hole from the valence-band top, which frees 6.07 eV. Its luminescence isn't settled, since its levels aren't, so these numbers are only for information. The atoms then move, by 2.2 amu^½ Å in mass-weighted distance, and give 1.35 eV to phonons, so the emission peaks at 4.71 eV. Of that relaxation, 0.35 eV is the correction for the cell's size, mostly for the ions' polarisation beyond it. The motion and its forces are only those within the cell. By the forces that set off that motion, the phonons' mean energy is 75 meV, and so the Huang–Rhys factor is 18. That makes the band 0.75 eV wide at half its height in the cold, and 0.79 eV at 300 K. The two states' parabolas cross 4.1 eV up, which is the classical barrier to capture without light. Any error in HSE06's gap passes into these energies.", "These further numbers aren't settled. A state at a charge of +1 isn't counted, since a carrier might trap itself more deeply. If it is counted, then by r²SCAN's own states, at +2, +1, 0, −1 and −2, the metastable (+2/+1) lies 0.88 eV above the valence-band top. At a charge of +1 the search for a trapped hole found one that is bound by 1.23 eV, but only 23% of it lies on its leading atom. The distortion that traps the hole costs 1.39 eV, so that its light would peak at 4.19 eV."], "on_the_method": {"known_error": "This sort of defect wasn't checked systematically, but donors' levels deeper than 0.1 eV were 0.4 eV from measured ones on average, and anion vacancies' 0.6 eV; formation energies were 0.5 eV off for Schottky and Frenkel pairs, nearly all in halides, and a like calculation of neutral oxygen vacancies was 0.8 eV off."}}, "run_times": {"this_property": ["Our DFT code, r²SCAN single point (10 atoms, 100 k-points): 5 s on 4 vCPUs (AMD EPYC).", "Our DFT code, HSE06 single point with band energies (10 atoms, 4×4×4 k-mesh, bands at 5 k-points): 12 s on 16 vCPUs (AMD EPYC).", "Our DFT code, r²SCAN single point with band energies (10 atoms, 6×6×6 k-mesh, bands at 4 k-points): 6 s on 4 vCPUs (AMD EPYC).", "Our DFT code, r²SCAN DFPT Γ-point phonons, permittivity and Born charges with their ground state (10 atoms, 100 k-points, further k-points of its own for the field's response): 13 s on 16 vCPUs (AMD EPYC).", "pydefect, finite-size charge corrections, 38 runs: 3 to 6 s each on 4 vCPUs (AMD EPYC), summing to 2.4 min.", "Its runs, timed or not, include those on the perfect crystal, and any on an element, but not those behind its hull of competing phases."]}}